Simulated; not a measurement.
{"formula": "La6As3TeSe2", "space_group": "C2/m", "property": "electric field gradients and quadrupole couplings", "method": {"name": "r²SCAN+rVV10", "program": "dft", "known_error": "In our tests on 74 crystals, 83 quadrupole couplings of various elements lay typically 10% from the measured ones, and within 25% four times in five, though small ones can be far off."}, "notes": ["The gradients are for atoms at rest. Vzz is the tensor's principal value of largest size. A coupling is the size of eQVzz/h, for the isotope's tabulated quadrupole moment Q (Stone, IAEA, INDC(NDS)-0833, 2021). A site's number counts its element's sites in the structure's order.", "Spin–orbit coupling is left out, which can move the gradients at and beside Te. In our tests it moved some heavy elements' by next to nothing, and Bi's in Bi₂Se₃ by over half."], "caution": "Some of these results are doubtful; see the notes after them.", "structure": {"cell": {"a": 19.131, "b": 4.366, "c": 8.791, "beta": 103.81}, "sites": [["La", "4i", 0.1648, 0, 0.0881], ["La", "4i", 0.1729, 0, 0.5803], ["La", "4i", 0.4986, 0, 0.7664], ["As", "2a", 0, 0, 0], ["As", "4i", 0.3345, 0, 0.668], ["Te", "2c", 0, 0, 0.5], ["Se", "4i", 0.3323, 0, 0.1658]], "relaxed_in": "r²SCAN+rVV10", "starting_structure": "a calculated one from the Alexandria database"}, "values": {"sites": {"La1": {"Vzz_1e21_V_per_m2": 0.45, "asymmetry": 0.51, "isotope": "139La", "quadrupole_coupling_size_MHz": 2.22, "highest_NQR_line_MHz": 0.463}, "La2": {"Vzz_1e21_V_per_m2": -2.19, "asymmetry": 0.01, "isotope": "139La", "quadrupole_coupling_size_MHz": 10.9, "highest_NQR_line_MHz": 2.34}, "La3": {"Vzz_1e21_V_per_m2": 2.23, "asymmetry": 0.22, "isotope": "139La", "quadrupole_coupling_size_MHz": 11.1, "highest_NQR_line_MHz": 2.37}, "As1": {"Vzz_1e21_V_per_m2": 1.96, "asymmetry": 0.43, "Vzz_axis": "at 77° to its shortest bond (to La)", "isotope": "75As", "quadrupole_coupling_size_MHz": 14.7, "highest_NQR_line_MHz": 7.57}, "As2": {"Vzz_1e21_V_per_m2": 1.25, "asymmetry": 0.87, "Vzz_axis": "at 72° to its shortest bond (to La)", "isotope": "75As", "quadrupole_coupling_size_MHz": 9.38, "highest_NQR_line_MHz": 5.25}, "Te": {"Vzz_1e21_V_per_m2": -1.55, "asymmetry": 0.79}, "Se": {"Vzz_1e21_V_per_m2": 0.55, "asymmetry": 0.9}}}, "ground_state": {"method": "r²SCAN+rVV10", "program": "dft", "energy_above_hull_meV_per_atom": 11, "magnetic_order": "none"}, "notes_on_the_results": {"notes": ["By Löwdin's projections, As1's p orbital along the axis of Vzz holds 1.31 electrons, and the two across it 1.31 each on average; As2's p orbital along the axis of Vzz holds 1.32 electrons, and the two across it 1.31 each on average. These counts move charge from anions to cations, so they compare only between sites with like neighbours, and to about 0.03 electron. In our tests an imbalance of under 0.2 electron followed the gradient poorly.", "At La1, La2, La3, Te and Se, a coarser mesh of k-points may change the gradient by up to a quarter, or by 0.04 × 10²¹ V/m² where it is small.", "Where the asymmetry is near 1, Vzz's sign and axis say little."]}, "run_times": {"this_property": ["r²SCAN+rVV10 single point with electric field gradients, 2 runs (12 atoms): 22 s (288 k-points) and 41 s (600 k-points) on 16 vCPUs (AMD EPYC).", "r²SCAN+rVV10 single point (12 atoms, 288 k-points): 32 s on 16 vCPUs (AMD EPYC).", "Together these used 25 vCPU-minutes."]}}